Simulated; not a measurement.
{"formula": "Zr3Ge", "space_group": "P4_2/n", "property": "surface energy and work function", "of": {"face": "(1 0 0)", "termination": "Zr, with Ge at 0.12 Å and Zr at 0.40 Å beneath it as cut"}, "method": {"name": "r²SCAN on a slab", "program": "dft", "known_error": "In our r²SCAN tests, work functions were 0.2 eV too low on average and up to 0.7 (37 faces of 16 crystals), and five elements' mean surface energies within 21% of measurement; compounds' are untested."}, "notes": ["The surface stress is rough: in our test on one face of a metal, it went from 0.8 to 1.9 N/m with the mesh and the thickness.", "The cut breaks 29.6 Zr–Zr (3.16 to 3.49 Å) and 16.4 Zr–Ge (2.78 to 2.93 Å) bonds per nm², for the two new faces together.", "The slab is bare and stoichiometric. A learned potential (PET-OMat) chose its cut and starting positions, from which r²SCAN relaxed it. A reconstruction may have been missed, and no other thickness was tried."], "structure": {"origin_choice": 2, "cell": {"a": 11.108, "c": 5.475}, "sites": [["Zr", "8g", 0.0342, 0.5701, 0.2425], ["Zr", "8g", 0.1106, 0.2229, 0.0287], ["Zr", "8g", 0.1434, 0.6682, 0.7174], ["Ge", "8g", 0.0454, 0.2083, 0.5371]], "relaxed_in": "r²SCAN", "starting_structure": "a calculated one from the Materials Project", "slab": {"atoms": 32, "thickness_A": 11.1, "surface_cell": {"a": 5.48, "b": 11.11, "gamma": 90.0}}}, "values": {"surface_energy_J_per_m2": 1.94, "work_function_eV": 3.64, "tensile_surface_stress_averaged_over_directions_N_per_m": 2.0, "outer_atoms_move_out_from_slab_middle_A": {"Zr": -0.22}}, "ground_state": {"method": "r²SCAN", "program": "dft", "energy_above_hull_meV_per_atom": 8, "magnetic_order": "none"}, "notes_on_the_results": {"notes": ["Another cut of this face gives 1.86 J/m²."]}, "run_times": {"this_property": ["The learned potential PET-OMat, first guess at the structure, which DFT may not use (32 atoms): 7 s on 4 vCPUs (Intel Xeon).", "The learned potential PET-OMat, screening and relaxations of candidate slabs, 4 runs: from 64 s (at most 112 atoms, 1 face) to 4.2 min (at most 112 atoms, 12 faces) on 16 vCPUs (AMD EPYC), summing to 9.6 min.", "r²SCAN relaxation in a fixed cell, 5 runs (cell with vacuum): from 58 s (32 atoms, 28 k-points, 6 steps) to 3.1 min (64 atoms, 16 k-points, 7 steps) on 16 vCPUs (AMD EPYC), summing to 8.5 min.", "r²SCAN single point, 8 runs: from 35 s (32 atoms, 300 k-points) to 2.0 min (64 atoms, 25 k-points, cell with vacuum) on 16 vCPUs (AMD EPYC), summing to 9.8 min.", "Together these used 7.5 vCPU-hours.", "These runs were for 5 cuts of its faces together."]}}